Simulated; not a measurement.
{"formula": "AcGaHfO5", "space_group": "C2/c", "property": "relaxed structure and formation energy", "method": {"name": "r²SCAN", "program": "dft", "known_error": "On oxides and halides in our tests, it missed measured formation enthalpies by 0.07 eV per atom and volumes by 1% on average."}, "notes": ["A learned potential took the relaxation's first steps, and DFT finished it. No distortion of lower symmetry was looked for, except any that an order of spins or orbitals brings, so the crystal may be unstable against one.", "The values with spin–orbit coupling rest on a further run, with no atom moved. All the others leave it out.", "The hull is built from a list of measured and predicted phases of these elements, in the same method. Most of those were relaxed by a learned potential and then loosely by DFT, which in a few left the potential's cell as it was.", "In our tests the cohesive energies of 22 transition metals missed by 0.4 eV per atom on average, and a compound carries its elements' errors in proportion.", "A label such as O1 counts that element's sites, in the structure's order.", "Our list of phases has no other structure of this formula, so none was compared.", "Actinium has no stable isotope, so this crystal is radioactive.", "The gap in r²SCAN is typically 20 to 30% too narrow, by our tests."], "values": {"formation_energy_eV_per_atom": -3.275, "energy_above_hull_meV_per_atom": 14, "cohesive_energy_eV_per_atom": 6.64, "band_gap_eV": 4.54, "gap_is_direct": false, "least_direct_gap_eV": 4.56, "density_g_per_cm3": 8.02, "volume_Å3_per_atom": 14.37, "magnetic_order": "none", "formation_energy_with_spin_orbit_eV_per_atom": -3.272, "band_gap_with_spin_orbit_eV": 4.51, "least_direct_gap_with_spin_orbit_eV": 4.51, "dimensions_of_bonding": 3, "is_polar": false, "nearest_neighbours_Å": {"Ga–O": 1.85, "Hf–O": 2.01, "Ac–O": 2.44}, "neighbours": {"Ga": "4 O (2 at 1.85 and 2 at 1.86 Å) [GaO₄ tetrahedron, angles 103 to 116°]", "Ac": "9 O (7 at 2.44 to 2.78 and 2 at 3.34 Å) and 1 Ga at 3.32 Å [2 more O at 3.89 Å]", "Hf": "6 O (2 at 2.01, 2 at 2.11 and 2 at 2.12 Å) [HfO₆ octahedron, angles 84 to 96°]", "O1": "2 Hf at 2.01 Å (138° apart) and 1 Ac at 2.44 Å", "O2": "1 Ga at 1.85 Å, 1 Hf at 2.12 Å (Ga–O–Hf 126°) and 2 Ac at 2.58 and 2.78 Å", "O3": "1 Ga at 1.86 Å, 1 Hf at 2.11 Å (Ga–O–Hf 138°) and 2 Ac at 2.60 and 3.34 Å"}, "shortest_distances_of_other_pairs_Å": {"Ga–Hf": 3.55, "Ac–Hf": 3.64, "Hf–Hf": 3.76}, "lowest_mixture_of_other_formulas": [{"formula": "Ac3Ga5HfO14", "space_group": "P321", "share_of_atoms": 0.575, "formation_energy_eV_per_atom": -2.904, "structure_is_by_analogy": true}, {"formula": "Ac2Hf2O7", "space_group": "Fd-3m", "share_of_atoms": 0.275, "formation_energy_eV_per_atom": -3.814, "structure_is_by_analogy": true}, {"formula": "HfO2", "space_group": "P2_1/c", "share_of_atoms": 0.15, "formation_energy_eV_per_atom": -3.802, "structure_is_from": "the Materials Project"}], "energy_above_that_mixture_meV_per_atom": 14}, "structure": {"cell": {"a": 6.937, "b": 9.499, "c": 7.511, "beta": 111.66}, "sites": [["Ga", "4e", 0, 0.3168, 0.25], ["Ac", "4e", 0, 0.6663, 0.25], ["Hf", "4a", 0, 0, 0], ["O", "4e", 0, 0.9234, 0.25], ["O", "8f", 0.104, 0.2047, 0.1052], ["O", "8f", 0.1866, 0.4392, 0.4212]], "relaxed_in": "r²SCAN", "before_relaxation": {"source": "a calculated one from the Alexandria database", "space_group": "C2/c", "cell": {"a": 7.021, "b": 9.543, "c": 7.595, "beta": 112.35}, "sites": [["Ga", "4e", 0, 0.3174, 0.25], ["Ac", "4e", 0, 0.6685, 0.25], ["Hf", "4a", 0, 0, 0], ["O", "4e", 0, 0.9251, 0.25], ["O", "8f", 0.1025, 0.2056, 0.1035], ["O", "8f", 0.1882, 0.4425, 0.4181]]}}, "notes_on_the_results": {"notes": ["Through its 4 O, Ga shares edges with 3 Ac, and corners with 2 Ac and 4 Hf. Through its 9 O, Ac shares edges with 3 Ga, 4 Ac and 4 Hf, and corners with 2 Ga and 2 Hf. Through its 6 O, Hf shares edges with 4 Ac, and corners with 4 Ga, 2 Ac and 2 Hf (Hf–O–Hf 138°).", "The formation energy is relative to α-Ga, fcc Ac, hcp Hf and O₂ molecules.", "No moments survive from a start with parallel spins.", "The band gap is indirect, from a point near k = (0.29, 0, −0.22) to Γ. At their nearest, the two edges' k-points lie 0.28 Å⁻¹ apart. The least direct gap lies at Γ. Here k is in the reciprocal axes of the conventional cell."]}, "run_times": {"relaxation_and_ground_state": ["The learned potential PET-MAD, first guess at the structure, which DFT may not use (16 atoms): 14 s on 4 vCPUs (AMD EPYC).", "r²SCAN single point, 2 runs (16 atoms): 22 s (30 k-points) and 89 s (45 k-points, spin-polarised) on 4 vCPUs (Intel Xeon).", "r²SCAN single point (16 atoms, 180 k-points): 26 s on 16 vCPUs (Intel Xeon).", "r²SCAN relaxation (16 atoms, 45 k-points, 6 steps): 36 s on 16 vCPUs (Intel Xeon).", "r²SCAN single point with band energies (16 atoms, 45 k-points, bands at 106 k-points): 22 s on 16 vCPUs (Intel Xeon).", "r²SCAN single point with band energies (16 atoms, 45 k-points, bands at 25 k-points): 38 s on 4 vCPUs (Intel Xeon).", "r²SCAN+SOC single point with band energies (16 atoms, 30 k-points, bands at 12 k-points): 87 s on 16 vCPUs (Intel Xeon).", "Together these used 56 vCPU-minutes."]}}